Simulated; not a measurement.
{"material": "amorphous SiO₂/largely crystalline HfO₂ with an oxide layer of 50% Al and 50% P", "family": "dipole layers between amorphous silica and largely crystalline hafnia", "design": {"dopant": "P", "codopant": "Al", "share": 50}, "added_cations_1e14_per_cm2": {"Al": 3.63, "P": 3.63}, "method": "Learned potentials made this structure. NEP89 quenched the two films, and PET-MAD relaxed them, and then, with every mass set to 25 u, melted the middle of the stack at 5000 K, held it at 3200 K for 4.5 ps, cooled it to 1400 K in 9 ps and then to 100 K, and relaxed it. r²SCAN at 500 eV (PAW, Γ point, dipole correction) then relaxed it for up to 12 steps, towards 0.12 eV/Å. Atoms tagged 0 stayed where the potentials put them, and those tagged 2 moved as one body. The undoped stacks' and crystalline oxides' values were calculated beforehand in the DFT code, with the same PAW files. A threshold shift is the vacuum step of a blank, which is the same stack with a layer of HfO₂, less this stack's. In trials with P alone, no chain of bonds joined the silica to the hafnia in 3 of 16 cells. The shift of such a cell is that of two separate faces with the oxide between them, and not of a bonded gate stack.", "check_against_measurements": "This method missed its check: for six elements, differences between mean shifts were 0.32 V off, where 0.25 was allowed and predicting no change gives 0.44. That supports a large change's direction, and not its size. The other quantities are unchecked. Measured with Al alone, in other stacks: +40 mV for each 10¹⁴/cm² (Suarez-Segovia et al., IEEE Electron Device Letters), and +0.12 V for 0.56 nm of its oxide (Zheng et al., IEEE Transactions on Electron Devices, 2022). No measured shift was compared for P.", "limits": "There is no silicon channel, gate metal or fixed charge, and the layer was put at the interface by hand. The potentials have no explicit long-range electrostatics. PET-MAD's energies favour large dipoles more than r²SCAN's do, so it probably exaggerates differences between layers. The slab's free faces can set its gap. The melt's height is fixed by an assumed volume for each oxide, which the added thickness mostly repeats.", "note": "This is one small glass. Its step scatters from glass to glass by 0.6 to 1.2 V, depending on the layer, so only the mean of many is a prediction. A state's shares are as the DFT code divides it among the atoms, and another division would give other shares.", "zero_of_the_shifts": "The blank only adds HfO₂ to HfO₂, which should shift nothing, yet its vacuum step lies 0.26 ± 0.05 V from that of the stack with no layer, for an unknown cause. So the zero of these shifts is unsure by about that much, and those from the blank were mostly more negative than the measured ones. This layer's mean shift is negative from the blank and positive from the stack with no layer, so the calculation doesn't show which way it moves a threshold.", "threshold_shift_of_all_cells_V": {"mean": -0.025, "standard_error": 0.11, "cells": 124, "mean_from_the_stack_with_no_layer": 0.246}, "r2SCAN": {"vacuum_step_hafnia_less_silica_eV": -0.165, "slab_gap_eV": 4.082, "highest_filled_state_shares": {"O": 0.95, "Si": 0.0, "Hf": 0.05, "Al": 0.0, "P": 0.0}, "lowest_empty_state_shares": {"O": 0.61, "Si": 0.39, "Hf": 0.0, "Al": 0.0, "P": 0.0}, "threshold_shift_V": -1.101, "largest_force_left_eV_per_angstrom": 0.095, "dopants": {"Al": {"effective_coordination_number": 4.03, "oxygen_bond_angstrom": 1.791, "share_of_its_oxygens_on_Si": 0.27, "share_of_its_oxygens_on_Hf": 0.33}, "P": {"effective_coordination_number": 3.95, "oxygen_bond_angstrom": 1.542, "share_of_its_oxygens_on_Si": 0.06, "share_of_its_oxygens_on_Hf": 0.56}}, "Si_O_Si_bridges": 44, "oxygens_on_one_Si": 8, "O_O_bonds": 0}, "structure_from_the_learned_potentials": {"cell_angstrom": [10.5, 10.5, 29.0], "elements": "O O Si O O O O O O Si Si O Si Si Si O O O Si O O O Si O O O Si Si O O Si O O O Si O Si O O Si O O O O O Si O Si O Si Si O O Si Si Si O O O O O Si O O O O Si Si O O O O Hf O O Hf Hf O O Hf O O O Hf O O O O O O O O O Hf O O O Hf Hf O O Hf O Hf O O Hf O Hf O Hf O O O Hf O Hf Hf O O O O O Hf Hf O Hf Hf Hf Hf O O O O O O Hf O O O O Hf O O O Al P Al O O O O P O O O O P O O O Al Al O O P O O", "tags": "011110111000001011111011111000010110111000100010011000110110111011010101211221211111222112112222112221111222212121111222221121121111112211222222111111111111111111111111", "positions_angstrom": [[4.499, 5.243, 7.842], [2.037, 2.826, 9.511], [6.752, 5.456, 11.211], [6.951, 0.293, 13.66], [2.288, 9.672, 11.901], [5.368, 9.921, 7.672], [6.596, 6.056, 12.687], [9.407, 0.28, 9.91], [0.167, 6.293, 9.579], [0.792, 3.009, 8.493], [7.914, 2.068, 6.218], [8.447, 5.785, 8.352], [2.76, 0.124, 5.478], [0.438, 2.083, 5.708], [9.073, 6.569, 9.592], [2.792, 8.955, 5.064], [0.794, 4.875, 11.604], [8.805, 8.178, 9.591], [1.415, 5.949, 10.554], [8.246, 5.922, 10.812], [10.145, 9.012, 11.683], [0.823, 3.657, 5.323], [3.567, 10.099, 11.018], [6.16, 1.387, 9.59], [7.515, 9.705, 11.356], [8.732, 2.084, 11.71], [2.205, 2.239, 11.022], [3.788, 9.513, 7.865], [1.086, 4.467, 7.774], [6.609, 2.054, 5.213], [2.963, 7.455, 5.895], [2.834, 5.495, 9.885], [4.731, 3.863, 5.588], [6.742, 3.784, 11.243], [4.33, 5.042, 9.449], [4.02, 1.155, 5.059], [1.478, 4.269, 12.961], [1.764, 7.327, 11.289], [4.95, 9.736, 11.813], [8.201, 5.135, 6.895], [9.337, 1.757, 5.465], [6.716, 5.608, 6.326], [0.772, 1.532, 11.315], [8.079, 3.522, 6.922], [2.84, 0.066, 7.097], [6.01, 0.874, 8.088], [5.526, 5.873, 10.216], [5.057, 2.26, 5.746], [9.622, 5.495, 6.124], [9.81, 1.704, 10.602], [5.773, 2.591, 10.616], [3.342, 8.028, 7.372], [1.396, 0.926, 5.018], [5.08, 5.308, 6.313], [1.146, 8.554, 12.109], [7.714, 5.848, 13.895], [7.493, 1.018, 7.409], [3.462, 1.217, 10.955], [1.992, 5.431, 13.887], [1.676, 6.366, 5.912], [4.6, 3.484, 9.94], [6.346, 10.471, 12.181], [9.956, 2.824, 9.41], [4.261, 6.503, 5.515], [3.544, 9.546, 9.491], [8.08, 4.26, 13.81], [0.707, 5.04, 6.262], [8.953, 9.41, 10.64], [0.707, 1.94, 7.29], [2.553, 3.234, 12.269], [5.08, 1.998, 7.359], [6.006, 1.606, 11.927], [9.023, 4.712, 22.443], [5.525, 10.142, 20.272], [6.554, 1.828, 16.102], [3.772, 2.126, 23.549], [7.272, 2.126, 23.551], [0.624, 7.543, 15.93], [5.521, 6.075, 23.924], [1.549, 8.326, 17.58], [7.666, 7.999, 19.465], [5.259, 7.265, 19.918], [7.027, 9.22, 17.399], [8.936, 9.186, 18.373], [0.268, 8.849, 22.167], [9.024, 3.27, 23.973], [3.771, 8.848, 22.164], [9.017, 5.292, 20.169], [10.163, 2.41, 19.077], [3.775, 6.126, 21.965], [4.04, 1.874, 15.901], [3.557, 4.89, 18.263], [7.266, 8.847, 22.166], [9.016, 9.961, 22.45], [7.269, 6.128, 21.965], [9.017, 0.826, 23.923], [1.99, 4.977, 20.424], [0.349, 6.034, 19.746], [5.519, 9.964, 22.453], [7.276, 3.598, 22.157], [2.021, 3.268, 23.967], [0.478, 0.715, 19.642], [4.881, 7.441, 16.755], [5.55, 3.722, 18.557], [0.435, 9.893, 18.014], [0.272, 6.129, 21.964], [5.524, 4.714, 22.442], [5.52, 0.83, 23.93], [0.268, 7.371, 23.554], [9.277, 10.15, 20.064], [3.77, 7.372, 23.553], [8.614, 0.572, 17.259], [9.016, 8.516, 23.978], [5.456, 4.794, 20.285], [7.325, 10.281, 15.696], [10.186, 7.533, 18.544], [7.188, 6.163, 19.854], [0.27, 2.125, 23.547], [2.019, 6.072, 23.92], [3.774, 3.596, 22.155], [2.02, 0.826, 23.92], [0.268, 0.878, 21.964], [6.918, 6.223, 15.224], [3.735, 0.558, 19.703], [7.266, 7.372, 23.554], [2.294, 3.681, 16.481], [8.864, 2.461, 17.684], [2.019, 9.96, 22.448], [5.644, 8.832, 18.806], [3.62, 6.118, 19.944], [2.174, 7.299, 19.237], [9.846, 3.351, 16.13], [2.024, 10.208, 20.409], [2.554, 6.181, 16.457], [3.777, 0.878, 21.966], [2.019, 8.515, 23.976], [7.583, 2.478, 13.261], [4.674, 2.112, 18.979], [7.267, 0.878, 21.967], [0.272, 3.598, 22.153], [5.517, 8.519, 23.982], [2.023, 4.712, 22.442], [9.02, 6.074, 23.922], [5.522, 3.272, 23.968], [9.05, 6.728, 13.812], [5.83, 5.926, 16.448], [10.387, 2.466, 14.989], [2.034, 6.928, 14.781], [5.596, 2.943, 14.119], [0.983, 8.122, 13.663], [5.325, 4.021, 16.397], [3.751, 7.531, 14.487], [2.292, 4.94, 17.295], [7.391, 3.208, 18.656], [9.167, 1.677, 14.459], [5.329, 9.432, 15.316], [2.935, 9.013, 16.186], [5.332, 2.634, 15.568], [6.499, 5.673, 18.024], [0.416, 3.331, 13.817], [0.973, 5.058, 18.052], [9.922, 7.955, 14.664], [2.393, 1.931, 16.689], [3.836, 9.516, 18.441], [1.012, 1.566, 15.543], [4.256, 8.411, 15.643], [8.838, 9.153, 15.279], [2.194, 1.358, 18.344]]}, "structure_after_r2SCAN": {"cell_angstrom": [10.5, 10.5, 29.0], "elements": "O O Si O O O O O O Si Si O Si Si Si O O O Si O O O Si O O O Si Si O O Si O O O Si O Si O O Si O O O O O Si O Si O Si Si O O Si Si Si O O O O O Si O O O O Si Si O O O O Hf O O Hf Hf O O Hf O O O Hf O O O O O O O O O Hf O O O Hf Hf O O Hf O Hf O O Hf O Hf O Hf O O O Hf O Hf Hf O O O O O Hf Hf O Hf Hf Hf Hf O O O O O O Hf O O O O Hf O O O Al P Al O O O O P O O O O P O O O Al Al O O P O O", "tags": "011110111000001011111011111000010110111000100010011000110110111011010101211221211111222112112222112221111222212121111222221121121111112211222222111111111111111111111111", "positions_angstrom": [[4.499, 5.243, 7.842], [2.039, 2.815, 9.506], [6.771, 5.429, 11.227], [6.956, 0.24, 13.649], [2.296, 9.65, 11.915], [5.368, 9.921, 7.672], [6.632, 6.023, 12.706], [9.434, 0.25, 9.893], [0.179, 6.268, 9.58], [0.792, 3.009, 8.493], [7.914, 2.068, 6.218], [8.447, 5.785, 8.352], [2.76, 0.124, 5.478], [0.438, 2.083, 5.708], [9.087, 6.544, 9.601], [2.792, 8.955, 5.064], [0.799, 4.854, 11.604], [8.822, 8.151, 9.605], [1.426, 5.935, 10.564], [8.266, 5.878, 10.813], [10.154, 9.0, 11.698], [0.823, 3.657, 5.323], [3.564, 10.08, 11.02], [6.165, 1.384, 9.586], [7.527, 9.691, 11.334], [8.715, 2.048, 11.677], [2.202, 2.222, 11.019], [3.788, 9.513, 7.865], [1.086, 4.467, 7.774], [6.609, 2.054, 5.213], [2.963, 7.455, 5.895], [2.852, 5.489, 9.896], [4.731, 3.863, 5.588], [6.744, 3.76, 11.256], [4.346, 5.034, 9.456], [4.02, 1.155, 5.059], [1.471, 4.242, 12.967], [1.76, 7.312, 11.301], [4.958, 9.709, 11.785], [8.201, 5.135, 6.895], [9.337, 1.757, 5.465], [6.716, 5.608, 6.326], [0.769, 1.517, 11.304], [8.079, 3.522, 6.922], [2.84, 0.066, 7.097], [6.01, 0.874, 8.088], [5.552, 5.854, 10.223], [5.057, 2.26, 5.746], [9.622, 5.495, 6.124], [9.81, 1.681, 10.586], [5.778, 2.574, 10.624], [3.342, 8.028, 7.372], [1.396, 0.926, 5.018], [5.08, 5.308, 6.313], [1.15, 8.535, 12.137], [7.75, 5.784, 13.915], [7.493, 1.018, 7.409], [3.458, 1.199, 10.946], [1.973, 5.4, 13.9], [1.676, 6.366, 5.912], [4.613, 3.473, 9.938], [6.353, 10.438, 12.17], [9.956, 2.814, 9.404], [4.261, 6.503, 5.515], [3.533, 9.538, 9.486], [8.127, 4.204, 13.788], [0.707, 5.04, 6.262], [8.974, 9.392, 10.642], [0.707, 1.94, 7.29], [2.552, 3.216, 12.264], [5.08, 1.998, 7.359], [6.006, 1.573, 11.922], [8.942, 4.639, 22.451], [5.432, 10.051, 20.263], [6.547, 1.764, 16.082], [3.69, 2.052, 23.557], [7.19, 2.053, 23.559], [0.652, 7.515, 15.962], [5.439, 6.002, 23.932], [1.586, 8.307, 17.634], [7.604, 7.9, 19.41], [5.203, 7.175, 19.92], [6.956, 9.241, 17.428], [8.899, 9.103, 18.355], [0.186, 8.776, 22.175], [8.943, 3.197, 23.981], [3.69, 8.775, 22.172], [8.958, 5.223, 20.167], [10.113, 2.348, 19.05], [3.694, 6.053, 21.973], [4.028, 1.811, 15.864], [3.508, 4.788, 18.276], [7.184, 8.774, 22.174], [8.934, 9.888, 22.458], [7.188, 6.055, 21.973], [8.935, 0.753, 23.931], [1.922, 4.89, 20.43], [0.293, 5.953, 19.739], [5.438, 9.892, 22.462], [7.194, 3.525, 22.165], [1.939, 3.195, 23.975], [0.403, 0.65, 19.642], [4.908, 7.358, 16.733], [5.495, 3.618, 18.571], [0.4, 9.829, 18.017], [0.19, 6.056, 21.972], [5.442, 4.641, 22.45], [5.438, 0.756, 23.938], [0.187, 7.298, 23.562], [9.216, 10.068, 20.041], [3.688, 7.299, 23.561], [8.623, 0.514, 17.232], [8.934, 8.443, 23.986], [5.386, 4.692, 20.291], [7.306, 10.213, 15.705], [10.182, 7.474, 18.55], [7.129, 6.082, 19.866], [0.188, 2.052, 23.555], [1.938, 6.0, 23.928], [3.692, 3.524, 22.163], [1.938, 0.753, 23.928], [0.186, 0.804, 21.972], [6.955, 6.094, 15.26], [3.66, 0.464, 19.696], [7.184, 7.299, 23.562], [2.264, 3.607, 16.471], [8.815, 2.398, 17.668], [1.938, 9.887, 22.456], [5.577, 8.742, 18.809], [3.567, 6.016, 19.96], [2.134, 7.209, 19.268], [9.83, 3.279, 16.113], [1.942, 10.149, 20.413], [2.558, 6.101, 16.465], [3.696, 0.804, 21.974], [1.938, 8.442, 23.984], [7.596, 2.431, 13.257], [4.624, 1.98, 18.906], [7.185, 0.805, 21.975], [0.19, 3.525, 22.161], [5.435, 8.446, 23.99], [1.942, 4.639, 22.45], [8.938, 6.002, 23.93], [5.441, 3.199, 23.976], [9.074, 6.683, 13.842], [5.83, 5.817, 16.457], [10.388, 2.41, 14.972], [2.042, 6.886, 14.819], [5.606, 2.902, 14.109], [0.988, 8.092, 13.684], [5.303, 3.943, 16.393], [3.773, 7.425, 14.464], [2.26, 4.862, 17.294], [7.331, 3.096, 18.666], [9.18, 1.619, 14.414], [5.349, 9.327, 15.264], [2.961, 8.918, 16.15], [5.323, 2.572, 15.552], [6.456, 5.562, 18.04], [0.42, 3.284, 13.806], [0.935, 4.992, 18.035], [9.943, 7.901, 14.713], [2.383, 1.862, 16.674], [3.712, 9.361, 18.475], [1.012, 1.506, 15.511], [4.277, 8.31, 15.611], [8.814, 9.057, 15.336], [2.148, 1.275, 18.322]]}, "run_times": ["melt and quench of 2 cells with the learned potential PET-MAD, 64 runs (168 atoms): 2,604 to 7,128 s each on 4 vCPUs (AMD EPYC, Intel Xeon).", "r²SCAN relaxation, 127 runs (168 atoms): 114 to 1,436 s each on 16 vCPUs (AMD EPYC, Intel Xeon).", "HSE06 single point, 4 runs (168 atoms): 409 to 771 s each on 16 vCPUs (AMD EPYC, Intel Xeon)."]}